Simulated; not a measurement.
{"formula": "C8H20Br2N2", "space_group": "P2_1/c", "property": "effective masses", "method": {"name": "r²SCAN+rVV10 without spin–orbit coupling or phonons, as the bare bands' conductivity masses, averaged over each edge's carriers at 300 K", "program": "The DFT code and BoltzTraP2 26.3.1"}, "notes": ["A carrier's mass is the harmonic mean over directions.", "The distance to the next band is the least at one k-point, among the states within 0.1 eV of the edge.", "Coordinates of k are in the reciprocal axes of the conventional cell.", "The remaining notes are on the crystal's structure and ground state.", "In a crystal of molecules, the gap in r²SCAN+rVV10 was typically 35 to 45% narrower than by G₀W₀ in our tests."], "caution": "Some of these results are doubtful; see the notes after them.", "values": {"electron_mass_mₑ": 1.2, "electron_masses_by_direction_mₑ": {"along b": 0.72, "at 9° from [101]": 1.1, "at 25° from [10−1]": 7.2}, "electron_density_of_states_mass_mₑ": 1.6, "effective_density_of_conduction_states_at_300_K_per_cm3": 5e+19, "conduction_bottom_at": "Γ", "distance_to_the_next_conduction_band_eV": 0.06, "hole_mass_mₑ": 4.6, "hole_masses_by_direction_mₑ": {"along b": 2.0, "along [101]": 8.3, "at 26° from a": 34}, "hole_density_of_states_mass_mₑ": 5.8, "effective_density_of_valence_states_at_300_K_per_cm3": 3.5e+20, "valence_top_at": "zone-boundary point k = (0.5, 0, 0)", "distance_to_the_next_valence_band_eV": 0.0}, "structure": {"cell": {"a": 5.852, "b": 8.365, "c": 11.067, "beta": 92.42}, "sites": [["C", "4e", 0.1111, 0.0707, 0.1051], ["C", "4e", 0.1297, 0.2458, 0.4296], ["C", "4e", 0.1383, 0.6957, 0.913], ["C", "4e", 0.2059, 0.5757, 0.5453], ["H", "4e", -0.0062, 0.0394, 0.1757], ["H", "4e", 0.0041, 0.624, 0.8682], ["H", "4e", 0.0213, 0.1683, 0.3725], ["H", "4e", 0.2142, 0.1661, 0.8744], ["H", "4e", 0.2406, 0.6244, 0.9775], ["H", "4e", 0.2515, 0.1412, 0.1457], ["H", "4e", 0.2557, 0.1751, 0.4817], ["H", "4e", 0.2468, 0.7479, 0.3477], ["H", "4e", 0.2951, 0.6504, 0.6132], ["H", "4e", 0.3238, 0.545, 0.475], ["N", "4e", 0.0228, 0.6757, 0.4826], ["Br", "4e", 0.3996, 0.515, 0.2008]], "relaxed_in": "r²SCAN+rVV10", "starting_structure": "a measured one from the Crystallography Open Database"}, "ground_state": {"method": "r²SCAN+rVV10", "program": "dft", "energy_above_hull_meV_per_atom": 132, "magnetic_order": "none"}, "notes_on_the_results": {"on_the_method": {"known_error": "We have no test on crystals of molecules or on bands as narrow as its holes', whose masses depend strongly on the functional, and whose real carriers often hop as small polarons."}}, "run_times": {"this_property": ["r²SCAN+rVV10 single point with band energies, 6 runs (64 atoms, 16 k-points): from 7 s (bands at 5 k-points) to 50 s (bands at 320 k-points) on 16 vCPUs (AMD EPYC), summing to 3.0 min.", "BoltzTraP2, band interpolation and Boltzmann transport (64 atoms, 15 bands, 496 irreducible k-points): 19 s on 4 vCPUs (AMD EPYC).", "Together these used 50 vCPU-minutes."]}}